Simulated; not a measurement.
{"formula": "CaAgSb", "space_group": "P6_3mc", "property": "spin–orbit splittings at the band edges", "method": {"name": "r²SCAN with spin–orbit coupling", "program": "dft", "known_error": "In our tests on 11 semiconductors with no atom heavier than tellurium, r²SCAN's split-off energies were typically 5% under the measured ones (in Carrier and Wei, arXiv:cond-mat/0403409), while its gaps are usually too narrow, and its spin splittings have had only one test against measurement (Sakano et al., arXiv:1205.3005)."}, "notes": ["The bands, and so the gap, were made self-consistent with spin–orbit coupling, with no atom moved.", "Coordinates of k are in the reciprocal axes of the conventional cell.", "The remaining notes are on the crystal's structure and ground state.", "With spin–orbit coupling a gap in r²SCAN+rVV10 is usually too narrow, so it needn't be nearer the real one than the gap without."], "caution": "Some of these results are doubtful; see the notes after them.", "values": {"r²SCAN_gap_without_the_coupling_eV": 0.38, "r²SCAN_gap_with_the_coupling_eV": 0.2, "valence_top_at": "near k = (0.02, 0, 0)", "conduction_bottom_at": "M", "valence_split_off_energy_eV": 0.54, "valence_spin_splitting_meV": 21, "valence_spin_splitting_coefficient_α_eV_Å": "under 0.05", "conduction_spin_splitting_meV": 0, "conduction_spin_splitting_coefficient_α_eV_Å": 0.15}, "structure": {"cell": {"a": 4.718, "c": 7.642}, "sites": [["Ca", "2a", 0, 0, 0], ["Ag", "2b", "1/3", "2/3", 0.1928], ["Sb", "2b", "1/3", "2/3", 0.7847]], "relaxed_in": "r²SCAN+rVV10", "starting_structure": "a calculated one from the Open Quantum Materials Database"}, "ground_state": {"method": "r²SCAN+rVV10", "program": "dft", "energy_above_hull_meV_per_atom": 6, "magnetic_order": "none"}, "notes_on_the_results": {"notes": ["r²SCAN's gap with the coupling, 0.20 eV, is well under HSE06's with spin–orbit coupling, 0.35, which can make the spin splittings many times too large.", "Without the coupling, the valence edge at Γ has three levels within 79 meV. With it, the second pair of levels there lies 52 meV lower than the first, and the third 565 meV lower. That fits one threefold level which the crystal field has split, with a split-off energy of 535 meV, though the levels' orbitals weren't examined.", "Without the coupling, the conduction edge isn't a threefold level that lies clear of the other bands, so it gets no split-off energy.", "Spins at the valence edge: the band's two branches lie 21 meV apart. The edge lies 0.032 Å⁻¹ from Γ, where time reversal makes them meet, and 4.2 meV higher than the band there. Near Γ they have no splitting that is linear in k, or one with a coefficient under 0.05 eV Å. The fit gives about 0.011, which is too small to be resolved here.", "Spins at the conduction edge: the band's two branches lie within 1 meV of each other. Near M they part by 2αk, with a linear coefficient α of 0.15 eV Å along [0 1 0] and next to nothing across it. The spins keep mostly to one axis, along [2 1 0]. Their component along it makes up 97% of their squared length, with each direction of k weighted by its splitting squared. The points that are equivalent to it, or nearly, have other axes, and over them all the share is 50%. Rashba's pattern makes up 66% of the spins' squared length, with the same weights.", "The remaining notes are on the crystal's structure and ground state.", "The crystal lies 6 meV per atom above another structure of this formula, one built by analogy with a form of CaAgAs, in space group P-62m.", "In r²SCAN+rVV10, a gap as narrow as this crystal's is often half the real one, or less."]}, "run_times": {"this_property": ["r²SCAN single point, 2 runs (6 atoms): 8 s (75 k-points) and 13 s (320 k-points) on 4 vCPUs (AMD EPYC).", "r²SCAN single point with band energies, 2 runs (6 atoms, 196 k-points): 11 s (bands at 8 k-points) and 25 s (bands at 90 k-points) on 4 vCPUs (AMD EPYC).", "r²SCAN+SOC single point with band energies (6 atoms, 144 k-points, with a search for the band edges over many further k-points): 21 s on 16 vCPUs (AMD EPYC).", "Together these used 9.4 vCPU-minutes."]}}